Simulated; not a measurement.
{"fragment": "TiCl", "formula": "TiCl", "face": "Ti₅Si₃(0001)", "about": "Part of a network of reactions for the thermal atomic layer deposition of Ti5Si3 on itself. The slab was cut from the crystal at rev-vdW-DF2's lattice (a = 7.444, c = 5.105 Å), and is 7.7 Å thick, with its lowest 53% of atoms held and Si and Ti outermost. In rev-vdW-DF2 it had the lowest surface energy of 13 endings of 3 low-index faces that aren't polar, each in its smallest cell, at chemical potentials midway between those of the film's equilibria with its two neighbouring solids. It's a magnet in rev-vdW-DF2, with up to 0.3 μB on an atom, and the learned potentials that proposed its structures take no spin. In rev-vdW-DF2's tests of this slab with Cl, CO and an adatom, a finer k-mesh than the energies' moved an energy of adsorption by up to 0.005 eV (0.2%), and more held layers by 0.08 eV (3.8%), where the percentages are of those energies' mean size. The moments lie in the slab's held underside, and the calculated crystal has none. They vary by a few μB a cell with the method and the k-mesh, at little cost in energy. r²SCAN+rVV10 would make the clean slab a stronger magnet, and 10 meV an atom lower than without spin, but that state isn't used.", "method": "Plane-wave PAW DFT. rev-vdW-DF2 made the structures and vibrations, from starts that learned potentials proposed, and r²SCAN+rVV10, optB88-vdW and RPBE are single points on those structures. optB88-vdW is close kin to rev-vdW-DF2, so their agreement shows little, and RPBE has no dispersion, so it binds large fragments too weakly. A star marks what is adsorbed. Each fragment is alone in its cell on a clean face, where a film that grows is crowded and rough. Energies are electronic, with no zero-point energy unless they say so. The slab is Ti54Si36, with its lowest 48 atoms held, in a cell of 1.44 nm² by 25 Å, with a dipole correction. Its k-mesh is 2×2 shifted for structures and 3×3 shifted for energies, which are extrapolated from a Gaussian smearing of 0.2 eV. Each energy had a search for lower electronic states. rev-vdW-DF2's also tested for a magnet, and the other methods have spin only where it found one. Free molecules and solids were relaxed in rev-vdW-DF2 too, in cells and meshes of their own, and each method has one cutoff for them and the slab. Atoms count as bonded within 1.22 times the sum of their covalent radii plus 0.1 Å, and hollows of different stacking aren't told apart. Wavenumbers are with the slab held still, so by the reduced mass the stretch of a bond to one of its atoms is too low, by up to about half where that atom is much the lighter.", "search": "The learned potential PET-MAD relaxed 40 starts, which were made by docking it at random sites. It then tried 16 changes to the lowest. Another learned potential relaxed 48 more starts. DFT relaxed 2 of the proposed structures.", "known_errors": ["Against 9 binding energies of H, O and small molecules on Ru, Rh and Ir, derived from measurements, the mean absolute error was 0.33 eV (29% of the mean size) in rev-vdW-DF2, 0.49 (43%) in r²SCAN+rVV10, 0.33 (29%) in optB88-vdW and 0.29 (25%) in RPBE. In rev-vdW-DF2, all of them were too strong. RPBE's error is mostly that of NH₃ and two alkanes, which it binds too weakly or not at all. In rev-vdW-DF2, 7 differences between them of over 0.2 eV (0.61 on average) were 25% off, and 100% had the right sign. So rev-vdW-DF2 missed our pass mark (0.2 eV and 25%, with differences under 50% off and 85% right in sign). Trends between faces are barely tested. No measured case had a halogen, a precursor or a large ligand, or was on Mo or a compound.", "In all 26 whole reactions that were checked against tabulated enthalpies (of metal halides, carbonyls and RuO₄), all four methods put the way from the gaseous precursor to the film too far uphill, by a mean 1.6 to 1.9 eV a molecule (47% to 57% of the mean size). Their spread doesn't show this error, and how it's shared among the steps is unknown.", "A random 75 early fragments were searched again, about three times as hard and from another seed. In rev-vdW-DF2 that found a state over 0.1 eV lower (3% of a mean formation energy) in 6 of them, by at most 0.8 eV. The larger ones among them had had about 50 to 65 starts on PET-MAD, where later ones have 112."], "first_starts_that_became_something_else_on_PET-MAD": {"Ti* + Cl*": 1}, "formation_energy_eV": {"reaction": "Ti(solid) + HCl(g) → TiCl* + 0.5 H2(g)", "rev-vdW-DF2": -2.43, "r²SCAN+rVV10": -2.54, "optB88-vdW": -2.46, "RPBE": -2.08, "range": "0.46 eV, 19% of their mean size (0.11 eV without RPBE)", "signs": "agree"}, "in_rev-vdW-DF2": {"bonded": "Ti to 3 Si and 4 Ti; Cl to 1 Ti", "bonds_to_the_slab_Å": {"Ti1–Ti(s)": [2.54, 2.95, 3.24, 3.25], "Ti1–Si(s)": [2.6, 2.62, 2.65], "Cl2–Ti(s)": [2.51]}, "own_bonds_Å": {"Ti1–Cl2": 2.41}, "bader_charge_e": 0.38, "bader_charges_e": {"Ti1": 1.07, "Cl2": -0.69}, "work_function_eV": {"clean": 4.54, "with_it": 4.46}, "d_band_centre_of_the_bonded_atoms_when_clean_eV": 1.02, "moment_of_the_cell_μB": {"clean": 2.07, "with_it": 0.52}, "largest_move_of_a_slab_atom_Å": 0.23, "wavenumbers_cm-1": "81 114 155 161 216 307", "poses_and_their_eV_above_it_on_the_structures_mesh": [["Ti to 3 Si and 4 Ti; Cl to 1 Ti", 0.0], ["Ti to 3 Si and 4 Ti", 0.15]], "structure_Å": "Ti1 0.00 0.00 1.26; Cl2 -1.69 1.23 2.46; Ti(s) 0.10 -0.11 -1.28; Ti(s) -2.04 1.73 0.03; Ti(s) 2.78 0.85 -0.20; Ti(s) -0.42 -2.86 -0.21; Si(s) -2.05 -0.95 -0.06; Si(s) 0.49 2.18 -0.07; Si(s) 1.87 -1.51 0.13"}, "notes_on_the_results": {"doubts": ["It has no spin in r²SCAN+rVV10, which would make the slab a stronger magnet. Its energy includes rev-vdW-DF2's change with spin less the clean slab's, of -0.07 eV."]}, "run_times": ["a search for a fragment's poses with the learned potential PET-MAD (92 atoms): 274 s on 16 vCPUs (Intel Xeon).", "relaxations with a learned potential, and not DFT (92 atoms): 7 s on one shared H100.", "rev-vdW-DF2 relaxation of a slab, 3 runs (90 to 92 atoms): 309 to 1,326 s each on 16 vCPUs (AMD EPYC, Intel Xeon).", "rev-vdW-DF2 single point on a slab, with a search for lower electronic states, 5 runs (90 to 92 atoms): 38 to 9,352 s each on 16 vCPUs (AMD EPYC, Intel Xeon).", "r²SCAN+rVV10 single point on a slab, with a search for lower electronic states, 2 runs (90 to 92 atoms): 334 to 738 s each on 16 vCPUs (Intel Xeon).", "optB88-vdW single point on a slab, with a search for lower electronic states, 2 runs (90 to 92 atoms): 889 to 1,509 s each on 16 vCPUs (AMD EPYC, Intel Xeon).", "RPBE single point on a slab, with a search for lower electronic states, 2 runs (90 to 92 atoms): 875 to 1,175 s each on 16 vCPUs (AMD EPYC).", "rev-vdW-DF2 force constants of an adsorbate by finite differences in the DFT code (92 atoms): 868 s on 16 vCPUs (Intel Xeon)."]}